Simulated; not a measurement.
{"formula": "Li2CdGeS4", "space_group": "Pmn2_1", "property": "the gap in a hybrid whose share of exact exchange follows the crystal's screening", "method": {"name": "a dielectric-dependent hybrid, starting from the crystal as relaxed in r²SCAN", "program": "dft", "run_in": "DD-r²SCANH with spin–orbit coupling", "in_general": "DD-r²SCANH is r²SCAN with a share 1/ε∞ of exact exchange at every range. Elements beyond Ni bring spin–orbit coupling, except beside some lanthanides. Zero-point motion, narrowing wide gaps by up to 1 eV, is omitted. Allowing for both, over 39 solids (Riemelmoser et al., 2026, Nat. Commun. 17, 8323) its mean error was 0.1 eV for gaps under 4.5 eV and 0.4 above. HSE06 rivals it only below 2 eV. The DFT code gives the permittivity and the levels, and our own scripts find the band edges among them.", "caveats": ["This hybrid has no fitted number, but its authors chose r²SCAN as its base by agreement with measured band gaps, and this crystal may have been among those compared."]}, "notes": ["The DFT code calculated the crystal as relaxed in r²SCAN, with no atom moved, in the dielectric-dependent hybrid DD-r²SCANH, which here is r²SCAN with 22.0% exact exchange at every range."], "structure": {"cell": {"a": 7.775, "b": 6.856, "c": 6.403}, "sites": [["Li", "4b", 0.2462, 0.1703, 0], ["Cd", "2a", 0, 0.3513, 0.4987], ["Ge", "2a", 0, 0.6738, 1.001], ["S", "2a", 0, 0.365, 0.8981], ["S", "2a", 0, 0.6926, 0.3473], ["S", "4b", 0.2289, 0.8319, 0.8797]], "relaxed_in": "r²SCAN", "starting_structure": "a measured one from the Crystallography Open Database"}, "values": {"band_gap_by_DD-r²SCANH_in_eV": 4.21, "excess_of_the_least_direct_gap_over_the_band_gap_by_DD-r²SCANH_in_eV": 0, "electronic_permittivity_by_r²SCAN": 4.54}, "notes_on_the_results": {"notes": ["That share is the inverse of the electronic permittivity, which by perturbation theory in r²SCAN is 4.54, the mean of the principal values 4.26, 4.61 and 4.76.", "Band gap in DD-r²SCANH, with spin–orbit coupling: 4.21 eV, direct, at Γ. Without the coupling the band gap is 4.22 eV. The change that the coupling makes was found on a coarser k-mesh."]}, "run_times": {"this_calculation": ["r²SCAN DFPT permittivity and Born charges with their ground state (16 atoms, 48 k-points, further k-points of its own for the field's response): 57 s on 16 vCPUs (Intel Xeon).", "r²SCAN-based global hybrid single point with band energies, 2 runs (16 atoms, bands at 8 k-points): 98 s (36 k-points) and 2.2 min (3×3×3 k-mesh) on 16 vCPUs.", "r²SCAN+SOC single point with band energies (16 atoms, 3×3×3 k-mesh, with a search for the band edges over many further k-points): 14 s on 16 vCPUs (AMD EPYC).", "r²SCAN-based global hybrid+SOC single point (16 atoms, 3×3×3 k-mesh): 3.0 min on 16 vCPUs (AMD EPYC).", "Together these used 2.1 vCPU-hours."]}}